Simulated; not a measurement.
{"formula": "ZrPd5Pt2", "space_group": "Pbam", "property": "Bader charges", "method": {"name": "r²SCAN, with Bader's analysis of the density", "program": "our DFT code", "known_error": "In our tests on over 100 crystals, our DFT code's and VASP's mean charges of an element differed by 0.01 e in the median, and by about 0.3 e at most, in perchlorates, where our DFT code's match a calculation with all the electrons."}, "notes": ["Sites are numbered by element in the order of the structure's list, and are given only where an element's atoms differ by 0.05 e or more.", "A Bader charge is not an oxidation state: in a salt it's usually smaller, and in an alloy it also counts how the atoms share the space.", "Our own script averages the atoms' charges, and gives any maximum of the density on a bond between two like atoms of a non-metal or metalloid to those atoms.", "Electrons between the atoms, as in an electride, count as an atom's unless the density has a maximum there.", "The values leave out spin–orbit coupling."], "structure": {"cell": {"a": 5.596, "b": 11.208, "c": 3.976}, "sites": [["Zr", "2a", 0, 0, 0], ["Pd", "2c", 0, 0.5, 0], ["Pd", "4g", 0.0041, 0.247, 0], ["Pd", "4h", 0.2502, 0.8738, 0.5], ["Pt", "4h", 0.2479, 0.6231, 0.5]], "relaxed_in": "r²SCAN", "starting_structure": "a calculated one from the Alexandria database"}, "values": {"mean_charges_e": {"Zr": 1.89, "Pd": -0.15, "Pt": -0.56}, "charges_of_unlike_sites_e": {"Pd1": -0.18, "Pd2": -0.1, "Pd3": -0.19}, "mean_basin_volumes_Å3": {"Zr": 11.8, "Pd": 15.3, "Pt": 18.1}}, "ground_state": {"method": "r²SCAN", "program": "our DFT code", "energy_above_hull_meV_per_atom": 17, "magnetic_order": "none"}, "run_times": {"this_property": ["Our DFT code, r²SCAN single point with Bader charges (16 atoms, 378 k-points): 23 s on 16 vCPUs (AMD EPYC)."]}}